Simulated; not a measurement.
{"formula": "CsVI3", "space_group": "P6_3/mmc", "property": "magnetic ground state among collinear orders", "method": {"name": "r²SCAN+U+rVV10 (U = 1 eV on V)", "program": "dft", "known_error": "On oxides and halides with a U in our tests, it told rightly whether a magnet has a net moment or is an antiferromagnet in 158 of 184, missed measured ordered moments by 0.3 μB on average, and gave an order to 10 of 11 that really have none. Its competing phases and elements may have used one too. Put on one zero, their energies agreed within 0.13 meV per atom in nine of ten, but about one magnetic run in fifty ended in another state."}, "notes": ["The moments are spins alone, and a site's is that within a sphere whose radius is about 0.4 of its atom's shortest bond.", "The values with spin–orbit coupling rest on a further run, with no atom moved and the spins started along c. All the others leave it out.", "In our tests on five chlorides and bromides, the gap in r²SCAN with a U was up to 1.5 eV too narrow."], "caution": "Some of these results are doubtful; see the notes after them.", "values": {"magnetic_order": "antiferromagnetic", "kind_of_order_is_decided_in_this_method": true, "net_moment_μB_per_formula_unit": 0.0, "site_moments_μB": {"V": [2.66, -2.66]}, "with_spin_orbit": {"sizes_of_spin_moments_μB": {"V": 2.66}}, "without_it_on_the_same_k_points": {"sizes_of_spin_moments_μB": {"V": 2.66}}, "list_of_orders": [{"order": "the ground state's order (spins opposed in all of the V–V pairs at 3.43 Å and 2/3 at 8.09 Å)", "energy_meV_per_magnetic_atom": -57}, {"order": "spins opposed in all of the V–V pairs at 3.43 Å and none at 8.09 Å", "energy_meV_per_magnetic_atom": -56}, {"order": "spins opposed in half of the V–V pairs at 3.43 Å and 2/3 at 8.09 Å", "energy_meV_per_magnetic_atom": -29}, {"order": "spins opposed in half of the V–V pairs at 3.43 Å and none at 8.09 Å", "energy_meV_per_magnetic_atom": -28}, {"order": "parallel spins", "energy_meV_per_magnetic_atom": 0}]}, "structure": {"cell": {"a": 8.11, "c": 6.765}, "sites": [["Cs", "2c", "1/3", "2/3", 0.25], ["V", "2a", 0, 0, 0], ["I", "6h", 0.8358, 0.6716, 0.25]], "relaxed_in": "r²SCAN+U+rVV10 (U = 1 eV on V)", "starting_structure": "a measured one from the Crystallography Open Database"}, "measured": ["The measured ordered moment of its V atoms is 1.64 μB, extrapolated to 0 K, by neutron scattering (quoted by Collins and Petrenko, arXiv:cond-mat/9706153, 1997). The order that was measured isn't listed here, so this moment says nothing for or against the calculated order.", "An ordered moment that is measured by neutrons includes the orbital part, and in an antiferromagnet is lowered by zero-point fluctuations of the spins, while a calculated one is the spin within a sphere."], "ground_state": {"method": "r²SCAN+U+rVV10", "program": "dft", "energy_above_hull_meV_per_atom": 0}, "notes_on_the_results": {"notes": ["By their coarse meshes of k-points, the list's energies can be several meV off.", "Spins are opposed in all of the V–V pairs at 3.38 Å. The spins form alternating (102) layers, 3.0 Å apart.", "This is the lowest state found from seven collinear starts. The list's distances and energies, per V, are from rougher runs with fewer k-points, on the structure relaxed from parallel spins. With the two compared states relaxed and with the full k-points, this state lies 61 meV per V below parallel spins. The list leaves out further states, from −0.7 up."]}}